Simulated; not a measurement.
{"formula": "CaLa2Ni6Pt3", "space_group": "R-3m", "property": "electric field gradients and quadrupole couplings", "method": {"name": "r²SCAN", "program": "our DFT code", "known_error": "These runs use our DFT code's usual PAW data, as the ground state did."}, "notes": ["The gradients are for atoms at rest. Vzz is the tensor's principal value of largest size. A coupling is the size of eQVzz/h, for the isotope's tabulated quadrupole moment Q (Stone, IAEA, INDC(NDS)-0833, 2021). A site's number counts its element's sites in the structure's order.", "Spin–orbit coupling is left out, which can move the gradients at and beside Pt. In our tests it moved some heavy elements' by next to nothing, and Bi's in Bi₂Se₃ by over half.", "The gradients are those of the magnetic state, whose order, uneven filling of the orbitals or slight distortion can give a site a gradient or an asymmetry that the structure's symmetry forbids. Where it makes a site's atoms differ, the largest is given. An NQR line leaves out the hyperfine field of that order, which would split it."], "caution": "Some of these results are doubtful; see the notes after them.", "values": {"sites": {"Ca": {"Vzz_1e21_V_per_m2": 5.81, "asymmetry": 0.0, "isotope": "43Ca", "quadrupole_coupling_size_MHz": 5.73, "highest_NQR_line_MHz": 1.23}, "La": {"Vzz_1e21_V_per_m2": 3.42, "asymmetry": 0.0, "isotope": "139La", "quadrupole_coupling_size_MHz": 17.0, "highest_NQR_line_MHz": 3.65}, "Ni": {"Vzz_1e21_V_per_m2": -1.92, "asymmetry": 0.87, "isotope": "61Ni", "quadrupole_coupling_size_MHz": 7.51, "highest_NQR_line_MHz": 4.2}, "Pt1": {"Vzz_1e21_V_per_m2": -39.7, "asymmetry": 0.0, "Vzz_axis": "along c"}, "Pt2": {"Vzz_1e21_V_per_m2": -8.34, "asymmetry": 0.0, "Vzz_axis": "along c"}}}, "structure": {"cell": {"a": 5.116, "c": 25.773}, "sites": [["Ca", "3a", 0, 0, 0], ["La", "6c", 0, 0, 0.1345], ["Ni", "18h", 0.1655, 0.8345, 0.2523], ["Pt", "3b", 0, 0, 0.5], ["Pt", "6c", 0, 0, 0.3321]], "relaxed_in": "r²SCAN", "starting_structure": "a calculated one from the Open Quantum Materials Database"}, "ground_state": {"method": "r²SCAN", "program": "our DFT code", "energy_above_hull_meV_per_atom": 120, "magnetic_order": "ferromagnetic", "kind_of_order_is_decided_in_this_method": false}, "notes_on_the_results": {"notes": ["By Löwdin's projections in our DFT code, Pt1's d orbitals hold 8.98 electrons, and dxy + dx²−y² − (dxz + dyz)/2 − dz² is +0.06, with z along the axis of Vzz; Pt2's d orbitals hold 9.10 electrons, and dxy + dx²−y² − (dxz + dyz)/2 − dz² is +0.19, with z along the axis of Vzz. These counts move charge from anions to cations, so they compare only between sites with like neighbours, and to about 0.03 electron. A positive imbalance makes Vzz more positive, but uneven p orbitals, which aren't counted, often outweigh it.", "The gradient at Pt1 and Pt2 is what is left of large parts that cancel.", "The gradient at Ni is less sure than the known error says. In our repeats of gradients over 0.3 × 10²¹ V/m² that passed our other checks, our DFT code's and VASP's sizes differed by over a quarter at 17 of 48 sites of Ni, against 4% of the sites of most other elements.", "At Ca, La and Ni, a coarser mesh of k-points may change the gradient by up to a quarter, or by 0.04 × 10²¹ V/m² where it is small.", "We haven't compared a gradient at Pt1 and Pt2 with measurement, so the known error doesn't cover it.", "Where the asymmetry is near 1, Vzz's sign and axis say little.", "The remaining notes are on the crystal's structure and ground state.", "The magnetic order is undecided, since the lowest states are too close to rank with confidence. DFT often gives a metal weak moments that the real one lacks, so this one's may not be real."]}, "run_times": {"this_property": ["Our DFT code, r²SCAN single point with electric field gradients (12 atoms, 1,323 k-points, spin-polarised): 70 s on 16 vCPUs (Intel Xeon).", "Our DFT code, r²SCAN single point with electric field gradients on a coarser k-mesh as a check (12 atoms, 500 k-points, spin-polarised): 4.4 min on 4 vCPUs (Intel Xeon).", "Our DFT code, r²SCAN single point (12 atoms, 512 k-points, spin-polarised): 43 s on 16 vCPUs (Intel Xeon).", "Together these used 48 vCPU-minutes."]}}